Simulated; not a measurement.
{"formula": "Eu3Ni13B2", "space_group": "P6/mmm", "property": "plasma frequency and Fermi velocity", "method": {"name": "r²SCAN", "program": "The DFT code and BoltzTraP2 26.3.1", "known_error": "In our tests on 28 metals, its plasma frequencies missed the measured ones by 13% in the median and were mostly too high, most of all in the magnets Fe and FeSn, at 1.7 and 2.6 times the measured."}, "notes": ["BoltzTraP2 interpolated the bands from 490 irreducible k-points. The sums over the Fermi surface are at 300 K, without spin–orbit coupling. The plasma frequency is Drude's, unscreened. All electrons are taken to have one mean free path λ, which isn't calculated. Correlations that make electrons heavier are left out.", "These are the figures of the magnetic order that is given, and can change much with that order.", "The remaining notes are on the crystal's structure and ground state.", "r²SCAN puts Eu's filled 4f levels too high, which narrows the gap of a compound of divalent Eu or closes it, and its volume can be 5% too small. It also binds trivalent Eu too weakly, by about 0.6 eV for each Eu atom beyond its usual error, in our test against measurement.", "r²SCAN can give a metal moments that are too large, or that the real one lacks, and can choose the wrong order."], "structure": {"cell": {"a": 5.007, "c": 10.714}, "sites": [["Eu", "1a", 0, 0, 0], ["Eu", "2e", 0, 0, 0.3259], ["Ni", "3g", 0.5, 0, 0.5], ["Ni", "4h", "1/3", "2/3", 0.3194], ["Ni", "6i", 0.5, 0, 0.132], ["B", "2c", "1/3", "2/3", 0]], "relaxed_in": "r²SCAN", "starting_structure": "a calculated one from the Open Quantum Materials Database"}, "values": {"plasma_frequency_eV": 2.55, "rms_fermi_velocity_1e5_m_per_s": 1.7, "resistivity_times_mean_free_path_1e-16_ohm_m2": 18.0, "lowest_plasma_frequency_eV": 2.45, "highest_plasma_frequency_eV": 2.73, "resistivity_times_mean_free_path_along_best_axis_1e-16_ohm_m2": 17.7, "resistivity_times_mean_free_path_along_worst_axis_1e-16_ohm_m2": 18.1, "spin_polarisation_of_current_percent": -34}, "ground_state": {"method": "r²SCAN", "program": "dft", "energy_above_hull_meV_per_atom": 3, "magnetic_order": "ferrimagnetic"}, "notes_on_the_results": {"notes": ["The plasma frequency is 2.45 eV in the ab plane and 2.73 along c, with a root mean square of 2.55.", "The resistivity times λ is 18.1 × 10⁻¹⁶ Ω m² in the ab plane and 17.7 along c, with a harmonic mean of 18.0.", "The mean plasma frequency is 1.46 eV for the majority spin and 2.09 eV for the minority spin, which add in squares. In these sums the two spins have 0.96 and 0.14 states per eV and atom, with root-mean-square velocities of 1.05 and 3.90 × 10⁵ m/s. With one relaxation time, the current's spin polarisation is 34%, in favour of the minority spin."]}, "run_times": {"this_property": ["r²SCAN single point with band energies, 12 runs (18 atoms, 500 k-points, spin-polarised): from 28 s (bands at 36 k-points) to 74 s (bands at 160 k-points) on 16 vCPUs (AMD EPYC), summing to 11 min.", "BoltzTraP2, band interpolation and Boltzmann transport, 4 runs (18 atoms, 36 bands): from 11 s (36 irreducible k-points) to 14 s (490 irreducible k-points) on 4 vCPUs (AMD EPYC), summing to 49 s.", "Together these used 3.1 vCPU-hours."]}}